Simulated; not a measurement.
{"formula": "Ni3V2O8", "space_group": "Cmce", "property": "refractive index and optical absorption", "method": {"name": "r²SCAN+U by independent particles, moved to HSE06's gap, without excitons, local fields, phonons or spin–orbit coupling", "program": "dft", "known_error": "We have no test on magnets, and in our tests on 54 other crystals with direct gaps over 1.2 eV, it missed the refractive index measured below the gap by 3% on average."}, "notes": ["In a magnet one shift for all transitions is crude, and those within an ion's own shell, which colour many such crystals, are missing.", "The onsets share the error of HSE06's gap. In our tests on 44 magnetic insulators of 3d metals, HSE06 missed the measured gap, mostly an edge of absorption, by 0.7 eV on average, and was usually too wide.", "The remaining notes are on the crystal's structure and ground state.", "In our tests on oxides of divalent Mn or Ni, the gap in r²SCAN with a U was mostly too narrow, by up to 1.8 eV.", "r²SCAN+U can choose the wrong magnetic order, or give one to a crystal that really has none."], "caution": "Some of these results are doubtful; see the notes after them.", "structure": {"cell": {"a": 5.92, "b": 11.402, "c": 8.237}, "sites": [["Ni", "4a", 0, 0, 0], ["Ni", "8e", 0.25, 0.1304, 0.25], ["V", "8f", 0, 0.124, 0.6188], ["O", "8f", 0, -0.0004, 0.2459], ["O", "8f", 0, 0.2489, 0.2298], ["O", "16g", 0.2338, 0.1187, 0.4992]], "relaxed_in": "r²SCAN+U (U = 2.4 eV on Ni and 1 eV on V)", "starting_structure": "a measured one from the Crystallography Open Database"}, "values": {"refractive_index_at_long_wavelengths": 2.23, "electronic_permittivity": 4.97, "refractive_index_at_589_nm": 2.32, "refractive_index_at_589_nm_by_polarisation": {"along a": 2.33, "along b": 2.3, "along c": 2.32}, "birefringence_at_long_wavelengths": 0.035, "birefringence_at_589_nm": 0.032, "abbe_number": 19, "onset_of_direct_absorption_at_1_per_μm_eV": 4.01, "onset_above_band_gap_eV": 0.11, "onset_of_direct_absorption_at_10_per_μm_eV": 4.28, "direct_absorption_at_589_nm_per_μm": 0, "efficiency_of_an_ideal_solar_cell_0.5_μm_thick_by_direct_absorption_percent": 0.0}, "ground_state": {"method": "r²SCAN+U", "program": "dft", "energy_above_hull_meV_per_atom": 0, "magnetic_order": "ferrimagnetic", "kind_of_order_is_decided_in_this_method": false}, "notes_on_the_results": {"notes": ["Every transition is moved up by 1.08 eV, which makes the least direct gap 4.01 eV, as in HSE06. The band gap in HSE06 is 3.90 eV, and without a phonon or the flip of a spin nothing is absorbed between the two.", "The transition across r²SCAN+U's least direct gap, at Γ, is weak: its Kane energy 2|p|²/m is 0.39 eV, as a mean over polarisations (0.10 along a, 0.00 along b and 1.1 along c). The first transition at that point whose mean Kane energy is 1 eV or more lies 1.38 eV higher.", "Some polarisation reaches 1 per μm at 4.01 eV, and at 4.10 eV all of them do, a spread of 0.09 eV. By axis, it is first reached at 4.01 eV along a, 4.10 eV along b and 4.01 eV along c.", "Up to 11 eV, the mean ε₂, smoothed, has a peak of 6.6 at 6.1 eV.", "The order of its spins splits polarisations that the given structure makes alike, so the spread of the onsets is unsure, and the birefringence may owe something to that order.", "The remaining notes are on the crystal's structure and ground state.", "The magnetic order is undecided, since the lowest states are too close to rank with confidence.", "The gap depends on the order: in r²SCAN+U and on the same k-points, another state, with opposed spins and no net moment, has a gap that is 0.07 eV wider."]}, "run_times": {"this_property": ["HSE06 single point with band energies (26 atoms, 32 k-points, bands at 2 k-points, spin-polarised): 3.3 min on 16 vCPUs (AMD EPYC).", "r²SCAN+U single point with independent-particle optics, 2 runs (26 atoms, 160 k-points, spin-polarised): 89 s (1 k-point for the optics, 88 empty bands) and 22 min (116 empty bands) on 16 vCPUs.", "Together these used 7.1 vCPU-hours."]}}